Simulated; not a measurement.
{"subject": "A step of wet etching: the Si–Si bond of Si(SiH₃)F₂–SiH₃, attacked in water by Br₂, as an oxidant, with 3 further water molecules", "context": "The cluster is a free molecule that stands for one site of silicon, with no lattice to hold it. The etchant is met in bromine water, and HBr with an oxidant. Clusters and etchants are crossed systematically, so this needn't be a workable etch, and one step's rate isn't a film's etch rate.", "cluster_smiles": "F[Si:1](F)([SiH3])[SiH3:2]", "etchant_smiles": "[Br:3][Br:4]", "numbered_atoms": "1 is the centre, 2 leaves it, and 3 or an atom like it attacks, and parts from 4. Protons on N, O, S and halogens are free to move, so the names are of the starting forms.", "total_charge": 0, "method": {"search": "A learned potential (OrbMol-v2), with a correction for the solvent that we fitted to DFT, searched at random for the complexes, intermediates and saddles, with protons passing directly or by way of the other molecules. It kept only paths on which the named etchant breaks the named bond, though a water may bind the centre too, and which leave the cluster's other bonds whole. So an attack by another of the molecules, on another bond or on a capping group may be faster. Most of that search ran on a quicker network that we taught to copy the potential, which then refined the lowest. All structures are closed shells, so no path by way of radicals, or of the solid's own electrons and holes, was searched.", "structures_and_vibrations": "B3LYP-D4 in PySCF, in a C-PCM continuum of water with SMD's radii (but at least 2 Å for metals), then converged the lowest candidates, followed each saddle downhill to both its ends by relaxations in short steps, and gave the vibrations, by differences of its forces. Its basis is def2-SVP on H to F, and def2-TZVP on heavier atoms without the main groups' f functions, with diffuse functions on N, chalcogens and halogens. Every structure, vibration and energy here is from DFT or beyond. ", "energies": "Final energies are single points by PySCF, in the def2-TZVPD basis with density fitting, in SMD's continuum of water at 25 °C, with SMD18's radii for Br and I and at least 2 Å for each metal. Elements past Kr have def2's scalar-relativistic core potentials, and there is no other relativity, no spin–orbit coupling and no counterpoise correction. The second continuum is C-PCM, with 1.2 times the van der Waals radii (1.32 Å for H, and at least 2.4 Å for metals) and no surface tensions. The values in a vacuum are on the same structures. There most ions with two or more negative charges don't bind their last electrons, which only the basis holds in. CCSD(T) is a composite estimate of its basis limit in a vacuum, with ωB97M-V's solvation energy added: Hartree–Fock in quadruple zeta, MP2's correlation extrapolated from triple and quadruple zeta (both by PySCF), and Psi4's DLPNO-CCSD(T) less its local MP2 in triple zeta, with its normal cut-offs, but for a tight one on pairs and looser ones on triples. The bases are jun-cc-pV(n+d)Z for H, B to F and Al to Cl, cc-pwCVnZ for the d block, and aug-cc-pwCVnZ less its highest diffuse shell for the heavier p block, with core potentials from Cu on. The d block's outer cores and the heavier p block's d shells are correlated, and other cores are frozen. On 14 small reactions of ours, the local approximation was 0.014 eV (0.6% of their mean size) from canonical CCSD(T) on average, and at most 0.04 eV (3%), and bound every complex a little too weakly.", "charges_and_bond_orders": "Charges, Wiberg's bond orders (both in intrinsic atomic orbitals) and frontier levels are ωB97M-V's in SMD. Atoms are numbered by their lines in that point's own structure, and angles are in degrees.", "free_energies": "A free energy adds to each method's energy the zero-point and thermal terms of a rigid rotor and harmonic oscillator, with Grimme's free-rotor entropy for soft modes, at 1 mol/L. Each state is the lowest arrangement that was found for it, with no symmetry number or entropy of conformers, so values are for one bond. Changes of conformer and of hydrogen bonds, the moves of protons away from an intermediate's centre or within the reactants' and products' complexes, and a metal's uptake of water are all taken to be fast.", "barriers_and_rates": "The barrier is the largest rise in free energy along the path, from the separate reactants, their complex, or any intermediate that is reached before that rise's top. B3LYP-D4, with estimated thermal terms, judges which minima off the path are so reached. But where such a minimum seemed deep enough to raise the barrier, and its way in lay within about 30 kJ/mol of that top, ωB97M-V at 25 °C settles it for all methods. Every method's barrier is along the path that is lowest by ωB97M-V, which needn't be its own lowest. Rates are Eyring's, with no tunnelling or recrossing. The continuum is that of pure water at 25 °C at every temperature, which is a rough stand-in for a hot or concentrated bath, and its own entropy is counted in the energy. Bringing molecules together costs a gas's entropy here, so a barrier from the separate reactants probably grows too fast with temperature, by roughly 15 kJ/mol in 100 K, and these rates give no reliable activation energy."}, "known_errors": "These calculations missed their check against measurements, in every method. On 31 measured rates of molecules in water, ωB97M-V's barriers are 13 kJ/mol (17%) off on average, which is over a hundredfold in rate. It orders 49 of 53 clearly different pairs of molecules' rates rightly, but its differences are about as far off as the measured ones are large. Against 19 etch rates of Si, Ge and their compounds, each taken as one site's barrier, it's 27 kJ/mol (30%) off, and orders only 16 of 21 clear pairs rightly, so it doesn't predict selectivities. Its 22 activation energies are 30 kJ/mol (51%) too low on average. No molecule tested an oxidation, fluoride's attack on Si, or any bond of Si or Ge but Si–O, and nothing tested HfO₂, ZrO₂, a low-k film or any III–V compound but AlN. For Si–Si and Si–H bonds, ωB97M-V's barriers are 4 kJ/mol (5%) off on average against five etch rates of silicon, in baths with no oxidant. The products' complex is the lowest oxidised form that was found, which may lie further steps beyond the last saddle. In our own tests, three new searches in place of the one, with an earlier and less thorough way of following them up, moved 102 barriers by 4 kJ/mol (6%) on average, 13 of them by over 10, and by at most 26. Converging and vibrating the structures again in a triple-zeta basis on every atom moved 21 smaller cases' barriers by 1.2 kJ/mol (1.4%) on average, and by at most 4. The forces leave out the grid's response. Adding it, on a finer grid, moved 34 structures' free energies by 0.3 kJ/mol on average (0.4% of a typical barrier), and by at most 3.", "separate_reactants": {"about": "The zero of every level is the cluster alone at 1 mol/L, and the etchant together with its waters at 1 mol/L, each in the continuum.", "cluster": {"centre": "Si2", "centre's_charge": 1.17, "centre's_neighbours": [{"atoms": "Si2–Si5", "group": "SiH₃, which leaves", "length_ang": 2.356, "bond_order": 0.94, "charge": 0.35}, {"atoms": "Si2–F1", "group": "F", "length_ang": 1.63, "bond_order": 0.62, "charge": -0.58, "hydrogen_bonds_accepted": 0, "angle_from_the_leaving_atom": 108}, {"atoms": "Si2–F3", "group": "F", "length_ang": 1.63, "bond_order": 0.62, "charge": -0.58, "hydrogen_bonds_accepted": 0, "angle_from_the_leaving_atom": 108}, {"atoms": "Si2–Si4", "group": "SiH₃", "length_ang": 2.356, "bond_order": 0.94, "charge": 0.35, "angle_from_the_leaving_atom": 120}], "highest_filled_eV": -9.652, "lowest_empty_eV": 0.825}, "etchant_with_its_waters": {"molecules": "Br₂ + 3 H₂O", "highest_filled_eV": -10.141}}, "mechanism": "oxidation in one step", "lowest_path_found": [{"point": "the reactants' complex", "molecules": "Si₃H₆F₂ + Br₂ + 3 H₂O", "free_energy_at_25_C_kJ_per_mol": {"ωB97M-V": 23.0, "PBE0-D3(BJ)": 28.3, "r²SCAN-D4": 26.0, "LC-ωPBE-D3(BJ)": 24.2, "ωB97M-V in C-PCM": 21.8}, "energy_without_thermal_terms_by_ωB97M-V_kJ_per_mol": -43.2, "centre": "Si2", "centre's_charge": 1.14, "centre's_neighbours": [{"atoms": "Si2–Si5", "group": "SiH₃, which leaves", "length_ang": 2.352, "bond_order": 0.94, "charge": 0.35}, {"atoms": "Si2–F1", "group": "F", "length_ang": 1.636, "bond_order": 0.61, "charge": -0.59, "hydrogen_bonds_accepted": 0, "angle_from_the_leaving_atom": 110}, {"atoms": "Si2–F3", "group": "F", "length_ang": 1.649, "bond_order": 0.58, "charge": -0.6, "hydrogen_bonds_accepted": 0, "angle_from_the_leaving_atom": 104}, {"atoms": "Si2–Si4", "group": "SiH₃", "length_ang": 2.352, "bond_order": 0.94, "charge": 0.34, "angle_from_the_leaving_atom": 126}], "imaginary_modes_counted_as_real_per_cm": ["9i"]}, {"point": "saddle 1", "what": "Between the two ends of its descents, Si2–O8 forms, Si5–Br7 forms, Si2–Si5 breaks, Br6–Br7 breaks and H17 moves from O8 to O10.", "unstable_mode_per_cm": "75i", "that_mode_mostly_changes": ["Si5–Br7", "Si2–O8"], "free_energy_at_25_C_kJ_per_mol": {"ωB97M-V": 76.9, "PBE0-D3(BJ)": 72.7, "r²SCAN-D4": 63.5, "LC-ωPBE-D3(BJ)": 80.3, "ωB97M-V in C-PCM": 77.9}, "energy_without_thermal_terms_by_ωB97M-V_kJ_per_mol": 14.1, "centre": "Si2", "centre's_charge": 1.21, "centre's_neighbours": [{"atoms": "Si2–Si5", "group": "SiH₃, which leaves", "length_ang": 2.409, "bond_order": 0.87, "charge": 0.26}, {"atoms": "Si2–F1", "group": "F", "length_ang": 1.651, "bond_order": 0.57, "charge": -0.58, "hydrogen_bonds_accepted": 1, "angle_from_the_leaving_atom": 132}, {"atoms": "Si2–F3", "group": "F", "length_ang": 1.642, "bond_order": 0.58, "charge": -0.6, "hydrogen_bonds_accepted": 0, "angle_from_the_leaving_atom": 114}, {"atoms": "Si2–Si4", "group": "SiH₃", "length_ang": 2.395, "bond_order": 0.85, "charge": 0.26, "angle_from_the_leaving_atom": 97}, {"atoms": "Si2–O8", "group": "OH₂", "length_ang": 1.997, "bond_order": 0.34, "charge": -0.71, "hydrogen_bonds_accepted": 0, "angle_from_the_leaving_atom": 84}], "other_changing_bonds": [{"atoms": "Si5–Br7", "length_ang": 3.243, "bond_order": 0.05}, {"atoms": "O8–H17", "length_ang": 1.029, "bond_order": 0.65}, {"atoms": "O10–H17", "length_ang": 1.541, "bond_order": 0.18}]}, {"point": "the products' complex", "molecules": "Si₃H₆OF₂ + 2 Br⁻ + 2 H₃O⁺", "free_energy_at_25_C_kJ_per_mol": {"ωB97M-V": -327.2, "PBE0-D3(BJ)": -310.2, "r²SCAN-D4": -325.1, "LC-ωPBE-D3(BJ)": -323.5, "ωB97M-V in C-PCM": -322.2}, "energy_without_thermal_terms_by_ωB97M-V_kJ_per_mol": -404.6, "centre": "Si2", "centre's_charge": 1.62, "centre's_neighbours": [{"atoms": "Si2–Si5", "group": "SiH₃(O), which leaves", "length_ang": 3.195, "bond_order": 0, "charge": 1.03}, {"atoms": "Si2–F1", "group": "F", "length_ang": 1.613, "bond_order": 0.62, "charge": -0.58, "hydrogen_bonds_accepted": 0}, {"atoms": "Si2–F3", "group": "F", "length_ang": 1.62, "bond_order": 0.62, "charge": -0.59, "hydrogen_bonds_accepted": 0}, {"atoms": "Si2–Si4", "group": "SiH₃", "length_ang": 2.338, "bond_order": 0.92, "charge": 0.33}, {"atoms": "Si2–O8", "group": "O(Si)", "length_ang": 1.606, "bond_order": 0.78, "charge": -1.01, "hydrogen_bonds_accepted": 0}]}], "barrier": {"at_25_C_kJ_per_mol": {"ωB97M-V": 76.9, "PBE0-D3(BJ)": 72.7, "r²SCAN-D4": 63.5, "LC-ωPBE-D3(BJ)": 80.3, "ωB97M-V in C-PCM": 77.9}, "range_over_the_methods_kJ_per_mol": 16.8, "that_range_as_percent_of_ωB97M-V's_barrier": 22, "by_ωB97M-V_it_runs": "from the separate reactants to saddle 1", "its_parts_by_ωB97M-V_kJ_per_mol": {"energy_in_a_vacuum": -17.7, "the_continuum": 31.8, "zero_point_energy": 5.8, "thermal_enthalpy": -1.6, "minus_T_times_entropy": 58.5}, "the_same_rise_by_the_structures'_B3LYP-D4_kJ_per_mol": 87.7}, "rates": [{"celsius": 25, "barrier_by_ωB97M-V_kJ_per_mol": 76.9, "log10_of_the_rate_per_second_with_1_mol_per_L_of_etchant": {"ωB97M-V": -0.7, "PBE0-D3(BJ)": 0.1, "r²SCAN-D4": 1.7, "LC-ωPBE-D3(BJ)": -1.3, "ωB97M-V in C-PCM": -0.9}, "log10_of_the_dilute_rate_constant_from_the_separate_reactants_by_ωB97M-V_L_per_mol_s": -0.7}, {"celsius": 80, "barrier_by_ωB97M-V_kJ_per_mol": 87.9, "log10_of_the_rate_per_second_with_1_mol_per_L_of_etchant": {"ωB97M-V": -0.1, "PBE0-D3(BJ)": 0.5, "r²SCAN-D4": 1.8, "LC-ωPBE-D3(BJ)": -0.6, "ωB97M-V in C-PCM": -0.3}}], "net_reaction": {"about": "That bond's reaction with the neutral reagent, between separate molecules in the continuum with no explicit water, each at 1 mol/L but for water, which is pure. The path's own products may differ from these, as by taking up water. Against eight measured equilibria, ωB97M-V's net reactions are 28 kJ/mol (109%) too favourable for the four in which HF replaces a borate's OH, and 6 (47%) off on average for the rest.", "smiles": "BrBr + F[Si](F)([SiH3])[SiH3] >> F[Si](F)([SiH3])Br + [SiH3]Br", "free_energy_at_25_C_kJ_per_mol": {"ωB97M-V": -298.1, "PBE0-D3(BJ)": -283.1, "r²SCAN-D4": -293.1, "LC-ωPBE-D3(BJ)": -293.8, "CCSD(T)": -293.4, "ωB97M-V in C-PCM": -296.0}, "energy_without_thermal_terms_by_ωB97M-V_kJ_per_mol": -299.4}, "starts_in_the_search": 8129, "series": ["Si–SiH₃, with F or SiH₃ on the centre, in which what changes is the number of SiH₃ groups on the centre", "Si(SiH₃)–SiH₃, with H or F on the centre, in which what changes is the number of F groups on the centre", "Si(SiH₃)–SiH₃, with OH or F on the centre, in which what changes is the number of F groups on the centre", "MF₂ with two M′H₃ groups, one of which leaves, in which what changes is the elements M and M′", "Si(SiH₃)F₂–SiH₃ with each etchant"], "structures_ang": {"the separate cluster": ["F 0.910 0.989 1.767", "Si 0.670 0.075 0.439", "F 2.112 -0.649 0.212", "Si 0.292 1.518 -1.384", "Si -0.909 -1.588 0.980", "H 1.452 2.432 -1.536", "H -0.944 2.298 -1.127", "H 0.124 0.700 -2.611", "H -2.196 -0.929 1.316", "H -0.420 -2.374 2.141", "H -1.090 -2.474 -0.197"], "the reactants' complex": ["F -1.796 0.630 -2.745", "Si -1.120 -0.356 -1.628", "F -1.640 -1.807 -2.212", "Si 1.213 -0.383 -1.931", "Si -2.246 -0.110 0.422", "Br -0.193 -4.562 -0.262", "Br 0.508 -2.661 0.968", "O -0.414 2.030 -0.770", "O 1.355 2.037 1.299", "O 1.286 -0.581 2.334", "H 1.931 -0.047 -0.682", "H 1.558 0.619 -2.975", "H 1.659 -1.722 -2.399", "H -3.300 0.926 0.262", "H -2.900 -1.390 0.803", "H -1.323 0.299 1.505", "H 0.243 2.085 -0.031", "H -0.079 2.619 -1.463", "H 1.066 2.608 2.027", "H 1.338 1.126 1.670", "H 0.698 -0.550 3.108", "H 2.158 -0.810 2.699"], "saddle 1": ["F 0.126 0.929 0.709", "Si 0.167 -0.046 -0.623", "F -1.254 0.023 -1.444", "Si 1.319 1.531 -2.008", "Si 1.526 -1.958 -1.172", "Br 4.531 0.096 3.056", "Br 2.982 -0.601 1.389", "O -0.855 -1.355 0.486", "O -2.390 2.031 1.637", "O -3.176 -0.543 1.228", "H 2.671 1.821 -1.450", "H 1.522 1.000 -3.387", "H 0.596 2.830 -2.135", "H 0.668 -2.395 -2.312", "H 2.850 -1.580 -1.724", "H 1.653 -3.097 -0.230", "H -1.801 -1.061 0.767", "H -0.425 -1.693 1.290", "H -1.444 1.879 1.463", "H -2.429 2.342 2.555", "H -3.010 0.420 1.399", "H -3.824 -0.572 0.507"], "the products' complex": ["F 0.835 -0.890 -1.105", "Si -0.488 -0.197 -1.713", "F -0.536 -0.812 -3.210", "Si -0.283 2.128 -1.850", "Si -3.028 -0.818 0.123", "Br 3.570 -1.715 1.696", "Br -0.206 1.107 1.693", "O -1.776 -0.790 -0.959", "O 0.489 -1.922 1.936", "O 2.779 1.170 0.864", "H -0.324 2.501 -3.288", "H -1.413 2.773 -1.143", "H 1.017 2.545 -1.274", "H -4.124 -1.593 -0.503", "H -2.585 -1.487 1.364", "H -3.483 0.562 0.403", "H 1.782 1.220 1.103", "H 0.105 -2.421 1.186", "H 1.514 -1.937 1.837", "H 0.185 -0.947 1.854", "H 3.107 0.221 1.088", "H 2.863 1.303 -0.103"]}, "run_times": ["search by a learned potential (OrbMol-v2) plus a model of solvation, 3 runs (11 to 22 atoms): 17 to 1,567 s each on 16 vCPUs (AMD EPYC).", "convergence of saddles, with the descents to their ends, by B3LYP-D4 in C-PCM water, in PySCF (22 atoms): 520 s on 8 vCPUs (AMD EPYC).", "relaxation of the lowest candidates by B3LYP-D4 in C-PCM water, in PySCF, 2 runs (22 atoms): 507 to 1,166 s each on 8 vCPUs (AMD EPYC).", "vibrations by B3LYP-D4 in C-PCM water, in PySCF, 3 runs (22 atoms): 688 to 770 s each on 16 vCPUs (AMD EPYC).", "relaxation of the lowest candidates by B3LYP-D4 in C-PCM water, in PySCF, 5 runs (2 to 11 atoms): 15 to 268 s each on 4 vCPUs (AMD EPYC).", "vibrations by B3LYP-D4 in C-PCM water, in PySCF, 5 runs (2 to 11 atoms): 10 to 253 s each on 4 vCPUs (AMD EPYC, Intel Xeon).", "search by a learned potential (OrbMol-v2) plus a model of solvation, 3 runs (2 to 8 atoms): 14 to 20 s each on 4 vCPUs (AMD EPYC, Intel Xeon).", "def2-TZVPD single points in PySCF, in four functionals in SMD water, and in ωB97M-V also in C-PCM and a vacuum, 8 runs (2 to 22 atoms): 29 to 1,098 s each on 4 vCPUs (AMD EPYC)."]}